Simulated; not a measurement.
{"formula": "Hf3Fe2", "space_group": "P4/mmm", "property": "magnetic moments under pressure", "method": {"name": "r²SCAN, from cells of slightly less and more volume with the shape and atoms relaxed, at 0 K", "program": "dft", "known_error": "In our tests of r²SCAN on three strongly magnetic metals, the net moment's fall with pressure was within 12% of the measured one in two of them, but three times too small in YFe₂, and in 29 crystals whose d ln m/d ln V was 1 or more, another meta-GGA found no magnetic order in half, and typically differed by a factor of two in the rest."}, "notes": ["The values leave out spin–orbit coupling.", "The remaining notes are on the crystal's structure and ground state.", "r²SCAN puts the magnetic metals Cr, Fe and Co too low in energy beside many of their compounds, so one that has been made can seem unstable, most of all where that element is among its competing phases.", "r²SCAN can give a metal moments that are too large, or that the real one lacks, and can choose the wrong order."], "values": {"log_moment_slope_with_log_volume": 3.51, "hydrostatic_bulk_modulus_GPa": 134}, "structure": {"cell": {"a": 3.174, "c": 16.711}, "sites": [["Hf", "1a", 0, 0, 0], ["Hf", "1d", 0.5, 0.5, 0.5], ["Hf", "2g", 0, 0, 0.1853], ["Hf", "2g", 0, 0, 0.37], ["Fe", "2h", 0.5, 0.5, 0.093], ["Fe", "2h", 0.5, 0.5, 0.2795]], "relaxed_in": "r²SCAN", "starting_structure": "a calculated one from the Alexandria database"}, "ground_state": {"method": "r²SCAN", "program": "dft", "energy_above_hull_meV_per_atom": 76, "magnetic_order": "antiferromagnetic"}, "notes_on_the_results": {"notes": ["With 2% less and more volume (steps of 0.02 in ln V), and the shape and atoms relaxed, in the same magnetic order, the pressure changes by +2.78 and −2.57 GPa, which is a bulk modulus of 134 GPa. Each 1% of volume changes a by 0.32% and c by 0.35%.", "The integral of the spin density's size, which is 0.65 μB per atom, changes by −7.17% when squeezed and by +6.87% when stretched, so d ln m/d ln V is 3.51."]}, "run_times": {"this_property": ["r²SCAN relaxation in a fixed cell, 5 runs (20 atoms, 242 k-points, spin-polarised): from 3.0 min (3 steps) to 4.5 min (4 steps) on 16 vCPUs, summing to 17 min."]}}